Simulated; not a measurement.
{"material": "amorphous SiO₂/largely crystalline HfO₂ with an oxide layer of 50% Mo and 50% Ti", "family": "dipole layers between amorphous silica and largely crystalline hafnia", "design": {"dopant": "Mo", "codopant": "Ti", "share": 50}, "added_cations_1e14_per_cm2": {"Mo": 3.63, "Ti": 3.63}, "method": "Learned potentials made this structure. NEP89 quenched the two films, and PET-MAD relaxed them, and then, with every mass set to 25 u, melted the middle of the stack at 5000 K, held it at 3200 K for 4.5 ps, cooled it to 1400 K in 9 ps and then to 100 K, and relaxed it. r²SCAN at 500 eV (PAW, Γ point, dipole correction) then relaxed it for up to 12 steps, towards 0.12 eV/Å. Atoms tagged 0 stayed where the potentials put them, and those tagged 2 moved as one body. The undoped stacks' and crystalline oxides' values were calculated beforehand in the DFT code, with the same PAW files. A threshold shift is the vacuum step of a blank, which is the same stack with a layer of HfO₂, less this stack's.", "check_against_measurements": "This method missed its check: for six elements, differences between mean shifts were 0.32 V off, where 0.25 was allowed and predicting no change gives 0.44. That supports a large change's direction, and not its size. The other quantities are unchecked. No measured shift was compared for Mo. Measured with Ti alone, in other stacks: about +0.25 V for 1 nm of its oxide (Maeng et al., Applied Physics Letters 96, 082905, 2010).", "limits": "There is no silicon channel, gate metal or fixed charge, and the layer was put at the interface by hand. The potentials have no explicit long-range electrostatics. PET-MAD's energies favour large dipoles more than r²SCAN's do, so it probably exaggerates differences between layers. The slab's free faces can set its gap. The melt's height is fixed by an assumed volume for each oxide, which the added thickness mostly repeats.", "note": "This is one small glass. Its step scatters from glass to glass by 0.6 to 1.2 V, depending on the layer, so only the mean of many is a prediction. A state's shares are as the DFT code divides it among the atoms, and another division would give other shares.", "zero_of_the_shifts": "The blank only adds HfO₂ to HfO₂, which should shift nothing, yet its vacuum step lies 0.26 ± 0.05 V from that of the stack with no layer, for an unknown cause. So the zero of these shifts is unsure by about that much, and those from the blank were mostly more negative than the measured ones.", "threshold_shift_of_all_cells_V": {"mean": -0.268, "standard_error": 0.067, "cells": 127, "mean_from_the_stack_with_no_layer": -0.002}, "r2SCAN": {"vacuum_step_hafnia_less_silica_eV": -0.469, "slab_gap_eV": 2.614, "highest_filled_state_shares": {"Si": 0.0, "O": 0.95, "Hf": 0.05, "Mo": 0.0, "Ti": 0.0}, "lowest_empty_state_shares": {"Si": 0.0, "O": 0.35, "Hf": 0.01, "Mo": 0.44, "Ti": 0.19}, "threshold_shift_V": -0.152, "largest_force_left_eV_per_angstrom": 0.135, "dopants": {"Mo": {"effective_coordination_number": 3.7, "oxygen_bond_angstrom": 1.767, "share_of_its_oxygens_on_Si": 0.25, "share_of_its_oxygens_on_Hf": 0.19}, "Ti": {"effective_coordination_number": 3.9, "oxygen_bond_angstrom": 1.83, "share_of_its_oxygens_on_Si": 0.44, "share_of_its_oxygens_on_Hf": 0.38}}, "Si_O_Si_bridges": 42, "oxygens_on_one_Si": 12, "O_O_bonds": 0}, "structure_from_the_learned_potentials": {"cell_angstrom": [10.5, 10.5, 30.0], "elements": "Si O O Si Si O O O O Si O O O Si O Si O Si O O O O Si O Si Si Si Si O O Si O O O Si Si Si Si O O O O Si O O O Si O O O O O O O O Si O O O O O O O O O Si O Si O Si O Si O O O Hf O O Hf O Hf Hf Hf O O Hf Hf O Hf O O O Hf O Hf O O O O O Hf Hf O O Hf O Hf O O O O O O Hf Hf O O Hf O O O O O Hf O Hf O O O Hf O Hf O O O Hf Hf O O Hf O O O O O O Mo O O O Ti O O O Mo O O Ti Mo Ti O O O O O O Mo O O Ti O O", "tags": "0111101011101010110111000111001100110100100001010011111111011110001000012122112121212112222112111121222122111121111221221211222222122112121121211111111111111111111111111111", "positions_angstrom": [[6.169, 8.598, 8.49], [7.357, 8.221, 13.42], [9.538, 3.093, 9.8], [8.39, 0.439, 11.274], [9.4, 4.555, 13.633], [3.147, 6.063, 6.731], [2.396, 8.645, 10.542], [7.966, 6.501, 5.988], [5.497, 8.458, 9.962], [5.463, 9.798, 10.921], [10.464, 2.088, 16.33], [3.481, 0.656, 8.151], [8.644, 0.621, 14.994], [1.668, 5.991, 7.421], [4.412, 9.405, 12.076], [1.436, 3.488, 6.122], [2.79, 1.966, 16.858], [1.95, 1.041, 13.111], [7.749, 8.847, 8.681], [5.696, 5.935, 14.964], [5.076, 0.734, 10.2], [10.483, 8.607, 9.406], [9.06, 3.06, 6.468], [9.16, 4.525, 7.112], [2.323, 1.757, 8.338], [8.538, 3.326, 11.064], [5.885, 4.131, 11.82], [1.235, 7.7, 9.943], [2.502, 4.258, 5.109], [5.231, 5.897, 5.331], [8.97, 7.986, 9.295], [7.02, 3.779, 10.696], [0.892, 1.212, 8.86], [1.892, 6.64, 8.901], [6.546, 5.285, 13.791], [9.826, 1.75, 14.862], [6.396, 6.218, 6.475], [2.888, 8.819, 12.098], [6.425, 4.864, 7.412], [9.197, 1.808, 7.501], [5.411, 4.814, 17.37], [5.918, 7.503, 7.33], [6.14, 3.351, 6.835], [2.119, 2.193, 6.786], [5.834, 2.175, 7.905], [2.809, 2.882, 9.444], [3.899, 4.96, 5.758], [6.02, 5.73, 12.267], [10.445, 3.09, 5.527], [4.702, 3.563, 6.086], [1.959, 9.971, 12.757], [2.209, 1.994, 11.82], [9.23, 4.404, 12.022], [8.362, 1.922, 11.878], [8.013, 8.177, 16.006], [2.911, 3.247, 11.042], [4.494, 3.494, 11.344], [9.004, 0.57, 9.784], [7.493, 2.953, 5.952], [2.642, 7.375, 12.834], [8.488, 7.53, 10.8], [0.617, 6.765, 11.123], [0.551, 1.353, 13.865], [9.209, 6.753, 8.319], [0.376, 6.528, 6.5], [5.028, 0.92, 8.569], [6.994, 10.119, 11.402], [9.854, 1.72, 8.983], [5.696, 10.062, 8.069], [9.309, 6.097, 6.87], [1.32, 4.409, 7.482], [4.943, 5.976, 16.402], [7.466, 10.135, 23.074], [4.462, 9.18, 15.091], [2.212, 2.399, 24.839], [5.717, 3.771, 23.364], [7.348, 8.718, 19.368], [0.531, 9.193, 19.439], [3.968, 6.354, 24.467], [9.398, 0.96, 20.768], [2.216, 3.769, 23.366], [5.75, 10.073, 19.692], [9.216, 9.021, 23.366], [5.724, 0.973, 21.167], [5.719, 5.209, 24.89], [7.456, 2.12, 20.771], [0.544, 7.528, 20.69], [7.465, 7.609, 22.882], [0.468, 6.356, 24.467], [0.463, 7.608, 22.882], [9.216, 7.65, 24.84], [1.061, 1.212, 18.82], [2.406, 10.054, 19.459], [5.718, 10.459, 24.889], [2.304, 4.814, 19.61], [8.976, 10.238, 17.444], [5.692, 6.209, 21.006], [9.175, 3.493, 21.168], [2.213, 7.649, 24.842], [9.456, 6.19, 20.647], [2.215, 9.02, 23.368], [7.468, 6.356, 24.466], [3.961, 7.608, 22.883], [0.32, 7.022, 16.057], [0.466, 1.106, 24.464], [0.466, 10.134, 23.076], [0.535, 2.145, 20.744], [7.374, 5.928, 19.244], [4.121, 8.738, 19.28], [2.136, 6.229, 21.068], [0.462, 2.357, 22.88], [2.147, 3.514, 21.226], [1.274, 6.528, 18.7], [8.97, 4.661, 19.404], [7.455, 7.292, 20.765], [9.216, 10.459, 24.89], [3.96, 2.357, 22.88], [5.633, 4.772, 19.422], [0.468, 4.885, 23.077], [2.217, 10.458, 24.89], [4.095, 0.756, 19.246], [5.714, 2.401, 24.835], [0.386, 3.623, 19.185], [3.991, 7.357, 20.781], [2.219, 5.208, 24.891], [3.967, 1.107, 24.465], [9.213, 2.401, 24.836], [3.966, 4.884, 23.076], [5.714, 7.65, 24.838], [9.216, 3.771, 23.364], [7.413, 0.711, 19.324], [7.467, 1.107, 24.463], [3.966, 10.133, 23.076], [3.866, 3.49, 19.334], [9.403, 7.72, 18.318], [5.716, 9.021, 23.365], [3.994, 2.104, 20.785], [7.462, 2.36, 22.879], [5.723, 3.488, 21.173], [9.052, 9.896, 19.497], [9.217, 5.209, 24.89], [9.196, 8.672, 21.211], [7.467, 4.886, 23.074], [2.316, 8.765, 21.166], [7.399, 3.422, 19.215], [9.386, 9.998, 12.167], [3.922, 2.326, 15.463], [0.398, 5.149, 13.813], [1.833, 4.386, 17.34], [6.316, 3.682, 13.365], [1.169, 2.524, 17.559], [8.983, 5.291, 17.238], [10.024, 7.588, 13.431], [3.346, 6.427, 16.245], [4.506, 9.023, 16.762], [3.921, 5.986, 19.254], [2.87, 9.522, 17.28], [7.79, 10.073, 16.267], [9.18, 7.005, 16.802], [1.728, 6.126, 16.981], [3.799, 3.968, 15.029], [5.713, 8.733, 21.28], [2.206, 4.607, 11.585], [5.967, 10.064, 17.261], [8.149, 5.509, 14.126], [2.218, 0.953, 21.006], [8.77, 8.266, 12.501], [3.233, 1.302, 14.08], [5.529, 1.88, 15.792], [1.447, 5.993, 12.505], [9.201, 3.148, 14.372], [5.393, 7.427, 17.079]]}, "structure_after_r2SCAN": {"cell_angstrom": [10.5, 10.5, 30.0], "elements": "Si O O Si Si O O O O Si O O O Si O Si O Si O O O O Si O Si Si Si Si O O Si O O O Si Si Si Si O O O O Si O O O Si O O O O O O O O Si O O O O O O O O O Si O Si O Si O Si O O O Hf O O Hf O Hf Hf Hf O O Hf Hf O Hf O O O Hf O Hf O O O O O Hf Hf O O Hf O Hf O O O O O O Hf Hf O O Hf O O O O O Hf O Hf O O O Hf O Hf O O O Hf Hf O O Hf O O O O O O Mo O O O Ti O O O Mo O O Ti Mo Ti O O O O O O Mo O O Ti O O", "tags": "0111101011101010110111000111001100110100100001010011111111011110001000012122112121212112222112111121222122111121111221221211222222122112121121211111111111111111111111111111", "positions_angstrom": [[6.169, 8.598, 8.49], [7.526, 8.271, 13.568], [9.6, 3.101, 9.781], [8.405, 0.469, 11.286], [9.671, 4.573, 13.654], [3.147, 6.063, 6.731], [2.407, 8.68, 10.543], [7.966, 6.501, 5.988], [5.509, 8.464, 9.965], [5.508, 9.811, 10.919], [11.088, 2.412, 16.532], [3.481, 0.656, 8.151], [9.249, 0.786, 15.305], [1.668, 5.991, 7.421], [4.465, 9.43, 12.076], [1.436, 3.488, 6.122], [3.423, 2.113, 16.868], [2.294, 1.085, 13.195], [7.749, 8.847, 8.681], [6.092, 5.89, 15.11], [5.107, 0.741, 10.195], [10.497, 8.597, 9.407], [9.06, 3.06, 6.468], [9.16, 4.525, 7.112], [2.323, 1.757, 8.338], [8.668, 3.365, 11.087], [6.045, 4.254, 11.817], [1.256, 7.709, 9.954], [2.502, 4.258, 5.109], [5.231, 5.897, 5.331], [8.975, 7.984, 9.315], [7.233, 4.022, 10.714], [0.892, 1.212, 8.86], [1.892, 6.64, 8.901], [6.784, 5.308, 13.81], [10.362, 1.97, 15.129], [6.396, 6.218, 6.475], [2.939, 8.866, 12.088], [6.425, 4.864, 7.412], [9.197, 1.808, 7.501], [6.301, 4.979, 17.586], [5.918, 7.503, 7.33], [6.14, 3.351, 6.835], [2.119, 2.193, 6.786], [5.834, 2.175, 7.905], [2.88, 2.864, 9.44], [3.899, 4.96, 5.758], [6.108, 5.823, 12.366], [10.445, 3.09, 5.527], [4.702, 3.563, 6.086], [2.058, 10.042, 12.774], [2.529, 2.031, 11.895], [9.562, 4.252, 12.068], [8.322, 1.964, 11.84], [9.032, 8.292, 16.074], [3.111, 3.269, 11.02], [4.7, 3.582, 11.253], [9.01, 0.573, 9.787], [7.493, 2.953, 5.952], [2.759, 7.424, 12.824], [8.554, 7.573, 10.845], [0.698, 6.763, 11.153], [1.019, 1.562, 14.062], [9.209, 6.753, 8.319], [0.376, 6.528, 6.5], [5.028, 0.92, 8.569], [7.031, 10.115, 11.41], [9.854, 1.72, 8.983], [5.696, 10.062, 8.069], [9.309, 6.097, 6.87], [1.32, 4.409, 7.482], [5.905, 6.21, 16.686], [8.412, 10.293, 23.263], [5.29, 9.282, 15.318], [3.158, 2.558, 25.028], [6.662, 3.929, 23.553], [8.301, 8.878, 19.555], [1.455, 9.359, 19.631], [4.914, 6.513, 24.656], [10.322, 1.141, 20.953], [3.162, 3.928, 23.556], [6.68, 10.229, 19.845], [10.161, 9.179, 23.556], [6.661, 1.131, 21.328], [6.664, 5.367, 25.079], [8.39, 2.278, 20.951], [1.484, 7.699, 20.902], [8.41, 7.767, 23.072], [1.414, 6.514, 24.656], [1.409, 7.766, 23.071], [10.162, 7.809, 25.029], [1.921, 1.424, 18.961], [3.325, 10.214, 19.61], [6.663, 10.618, 25.079], [3.248, 4.97, 19.825], [9.893, 10.34, 17.638], [6.633, 6.373, 21.206], [10.116, 3.676, 21.348], [3.159, 7.808, 25.031], [10.398, 6.376, 20.826], [3.161, 9.178, 23.557], [8.413, 6.514, 24.655], [4.906, 7.766, 23.072], [1.33, 7.129, 16.21], [1.412, 1.265, 24.654], [1.412, 10.292, 23.265], [1.452, 2.329, 20.929], [8.306, 6.093, 19.448], [5.07, 8.855, 19.4], [3.076, 6.397, 21.271], [1.408, 2.516, 23.069], [3.067, 3.676, 21.417], [2.183, 6.718, 18.936], [9.897, 4.846, 19.588], [8.397, 7.463, 20.959], [10.162, 10.617, 25.079], [4.905, 2.516, 23.07], [6.573, 4.931, 19.644], [1.413, 5.043, 23.266], [3.162, 10.616, 25.08], [5.008, 0.902, 19.44], [6.659, 2.559, 25.025], [1.31, 3.836, 19.351], [4.935, 7.527, 20.97], [3.164, 5.366, 25.081], [4.912, 1.265, 24.654], [10.159, 2.559, 25.025], [4.912, 5.042, 23.266], [6.659, 7.808, 25.027], [10.162, 3.93, 23.553], [8.341, 0.876, 19.487], [8.412, 1.265, 24.652], [4.911, 10.292, 23.266], [4.799, 3.644, 19.551], [10.342, 7.859, 18.452], [6.661, 9.18, 23.555], [4.922, 2.245, 20.978], [8.407, 2.518, 23.069], [6.665, 3.646, 21.368], [9.988, 10.068, 19.686], [10.163, 5.368, 25.079], [10.135, 8.847, 21.402], [8.413, 5.045, 23.263], [3.28, 8.941, 21.328], [8.344, 3.588, 19.405], [9.419, 10.082, 12.205], [4.368, 2.377, 15.32], [0.618, 5.28, 13.82], [2.819, 4.611, 17.533], [6.545, 3.728, 13.312], [1.925, 2.739, 17.711], [9.894, 5.444, 17.396], [10.178, 7.724, 13.46], [4.372, 6.964, 16.753], [5.34, 9.036, 16.972], [4.852, 6.14, 19.468], [3.747, 9.701, 17.485], [8.621, 10.108, 16.549], [10.16, 7.142, 16.936], [2.696, 6.362, 17.254], [4.042, 3.962, 14.775], [6.64, 8.902, 21.451], [2.383, 4.629, 11.518], [6.796, 10.154, 17.446], [8.399, 5.537, 13.99], [3.114, 1.126, 21.15], [8.876, 8.328, 12.563], [3.664, 1.17, 14.076], [6.014, 2.138, 15.614], [1.646, 5.997, 12.467], [9.575, 3.261, 14.566], [6.637, 7.589, 17.152]]}, "run_times": ["melt and quench of 2 cells with the learned potential PET-MAD, 64 runs (172 atoms): 2,129 to 6,232 s each on 4 vCPUs (AMD EPYC, Intel Xeon).", "r²SCAN relaxation, 128 runs (172 atoms): 163 to 1,168 s each on 16 vCPUs (AMD EPYC, Intel Xeon).", "HSE06 single point, 4 runs (172 atoms): 788 to 1,011 s each on 16 vCPUs (AMD EPYC)."]}